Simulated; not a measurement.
{"formula": "HgSb4S8", "space_group": "C2/c", "property": "the electronic and static permittivities, Born charges and optical vibrations at Γ", "method": {"name": "the dielectric response, starting from the crystal as relaxed in B3LYP", "program": "our DFT code", "in_general": "Perturbation theory gives the electronic permittivity and, except in most magnets, the Born charges. Where it can't take the ground state's functional, another stands in. Harmonic vibrations give the ions' part. Against measurements, r²SCAN's electronic permittivity was typically 5% off (HSE06's 2%), at worst 31% high or 66% low, and the top frequency 3%. Across 120 crystals, r²SCAN's static permittivity was typically 4% off below 20, and 21% above. Our DFT code gives the electrons' response and force constants. A repeat uses VASP. Our own scripts take slopes where runs give only forces or Berry phases, impose symmetry and sum rules, find the modes, and apply Gonze and Lee's formulas."}, "caution": "Some of these results are doubtful; see the notes after them.", "structure": {"cell": {"a": 24.387, "b": 4.719, "c": 30.803, "beta": 102.65}, "sites": [["Hg", "4a", 0, 0, 0], ["Hg", "4e", 0, 0.5306, 0.25], ["Sb", "8f", 0.0614, 0.1658, 0.8689], ["Sb", "8f", 0.0634, 0.3351, 0.1172], ["Sb", "8f", 0.2226, 0.3767, 0.0453], ["Sb", "8f", 0.222, 0.2048, 0.7911], ["S", "8f", 0.035, 0.031, 0.6685], ["S", "8f", 0.0327, 0.4711, 0.4206], ["S", "8f", 0.0836, -0.0378, 0.5563], ["S", "8f", 0.0808, 0.5256, 0.3088], ["S", "8f", 0.1905, 0.4317, 0.2317], ["S", "8f", 0.1901, 0.048, 0.9815], ["S", "8f", 0.2242, 0.0183, 0.648], ["S", "8f", 0.2253, 0.4728, 0.8981]], "relaxed_in": "B3LYP", "starting_structure": "a measured one from the Crystallography Open Database"}, "values": {"electronic_permittivity": null, "static_permittivity": null, "refractive_index": null, "birefringence": null, "lowest_optical_vibration_at_Γ_in_cm⁻¹": null, "highest_vibration_at_Γ_without_the_longitudinal_shift_in_cm⁻¹": null, "highest_vibration_at_Γ_with_the_longitudinal_shift_in_cm⁻¹": null}, "notes_on_the_results": {"notes": ["Permittivity: no result. The run for the vibrations at Γ was stopped at our time limit, so neither they nor the static permittivity are given. This cell's response would need more memory than we allow."], "on_the_method": {"caveats": ["Its layers, chains or molecules are all but unbound in this functional, so its volume probably depends on where the relaxation stopped."]}}, "run_times": {"this_calculation": ["Our DFT code, B3LYP DFPT Γ-point phonons with their ground state, unfinished (52 atoms, 5 k-points): 10 h on 32 vCPUs (AMD EPYC).", "Our DFT code, B3LYP single point (52 atoms, 12 k-points): 3.3 min on 16 vCPUs (AMD EPYC).", "Our DFT code, B3LYP DFPT permittivity and Born charges with their ground state, out of memory (52 atoms, 12 k-points): 26 min on 32 vCPUs (AMD EPYC).", "Together these used 335 vCPU-hours."]}}